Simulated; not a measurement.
{"formula": "CdSnAs2", "space_group": "I-42d", "property": "sound speeds, the Debye temperature, and rough estimates of the thermal conductivity", "method": {"name": "Christoffel's equation for sound, starting from the crystal as relaxed in revPBE+D3", "program": "dft", "run_in": "revPBE+D3", "by_quantity": ["Debye temperature, longitudinal speed of sound, transverse speed of sound: revPBE+D3, from the elastic constants"], "in_general": "The elastic constants, from strained cells in the ground state's own method, give the speeds and the Debye temperature. Cahill's model gives the conductivity of a glass, and Slack's formula a rough one for the crystal, with no scattering calculated and the anharmonicity guessed from Poisson's ratio. In our test on 51 measured crystals, with r²SCAN's elastic constants, Slack's was typically off by a factor of 2.6, either way. The ground state's own program gives the stresses. Our own scripts fit the elastic constants to them, and apply the published formulas."}, "structure": {"cell": {"a": 6.109, "c": 11.933}, "sites": [["Cd", "4a", 0, 0, 0], ["Sn", "4b", 0, 0, 0.5], ["As", "8d", 0.2521, 0.25, 0.125]], "relaxed_in": "revPBE+D3", "starting_structure": "a calculated one from the Materials Project"}, "values": {"longitudinal_sound_speed_of_a_polycrystal_in_km/s": 3.85, "shear_sound_speed_of_a_polycrystal_in_km/s": 1.97, "Debye_mean_of_the_sound_speeds_in_km/s": 2.18, "highest_sound_speed_in_any_direction_in_km/s": 4.11, "lowest_sound_speed_in_any_direction_in_km/s": 1.52, "acoustic_impedance_of_a_polycrystal_in_MRayl": 21.9, "Debye_temperature_from_the_elastic_constants_in_K": 214, "least_lattice_thermal_conductivity_at_300_K_by_Cahill's_model_in_W/(m_K)": 0.45, "lattice_thermal_conductivity_at_300_K_by_Slack's_formula_in_W/(m_K)": 2.0}, "notes_on_the_results": {"notes": ["Sound, from the elastic constants by the DFT code's revPBE+D3: in a polycrystal 3.85 km/s lengthwise and 1.97 in shear, from a bulk modulus of 54.6 GPa, a shear modulus of 22.1 GPa and a density of 5.68 g/cm³. Its acoustic impedance is 21.9 MRayl.", "The three waves' speeds in km/s are 3.59, 2.34 and 2.31 along a; 3.53, 2.34 and 2.34 along c. Over all directions they range from 1.52 to 4.11.", "Debye temperature: 214 K, from a mean speed of 2.18 km/s, which is over the single crystal's directions and weights the slowest waves most.", "Cahill's model gives 0.45 W/(m K) at 300 K for the conductivity that its lattice would have as a glass, which is roughly the least that it could have.", "Slack's formula gives 2 W/(m K) at 300 K, for 8 atoms in the primitive cell and a Grüneisen parameter of 1.92, which is only guessed from Poisson's ratio, 0.32. No scattering of phonons was calculated."]}, "run_times": {"this_calculation": ["revPBE+D3 relaxation in a fixed cell for the elastic constants, 4 runs (8 atoms, 11×11×11 k-mesh): from 49 s to 3.5 min (both of those: 5 steps) on 16 vCPUs, summing to 6.9 min."]}}